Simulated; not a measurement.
{"formula": "Hf3Ni4Bi2Sb2", "space_group": "I-42m", "property": "band gap", "method": {"name": "HSE06, without phonons or spin–orbit coupling, but for the values that name the coupling", "program": "dft", "known_error": "In our tests on eight compounds of Cr, Fe, Co or Ni without moments, HSE06's gap was always wider than the measured one, by 0.5 to 2.3 eV, about as much as it lay above plain r²SCAN's."}, "notes": ["HSE06's band edges were sought on its k-mesh, at points where the ground state's bands lie at or near their edges, and where its own levels pointed to a narrower gap. So a place that symmetry doesn't fix is usually taken from those bands, and is only rough.", "The change that spin–orbit coupling makes to the gap is from HSE06 made self-consistent with it.", "Coordinates of k are in the reciprocal axes of the conventional cell."], "structure": {"cell": {"a": 6.09, "c": 12.142}, "sites": [["Hf", "2a", 0, 0, 0], ["Hf", "4d", 0, 0.5, 0.25], ["Ni", "8i", 0.2375, 0.2375, 0.1335], ["Bi", "4c", 0, 0.5, 0], ["Sb", "4e", 0, 0, 0.2618]], "relaxed_in": "r²SCAN", "starting_structure": "a calculated one from the Open Quantum Materials Database"}, "values": {"band_gap_eV": 0.52, "gap_type": "indirect", "valence_top_at": "zone-boundary point k = (0.5, 0.5, 0)", "conduction_bottom_at": "zone-boundary point k = (0, 0, 1)", "least_direct_gap_eV": 1.24, "least_direct_gap_at": "near k = (0.13, 0.13, 0)", "band_gap_with_spin_orbit_eV": 0.54, "least_direct_gap_with_spin_orbit_eV": 1.19}, "ground_state": {"method": "r²SCAN", "program": "dft", "energy_above_hull_meV_per_atom": 0, "band_gap_eV": 0.5, "band_gap_with_spin_orbit_eV": 0.51, "magnetic_order": "none"}, "run_times": {"this_property": ["HSE06 single point with band energies, 2 runs (11 atoms): 27 s (16 k-points, bands at 1 k-point) and 2.1 min (75 k-points, bands at 9 k-points) on 16 vCPUs (AMD EPYC).", "HSE06+SOC single point with band energies (11 atoms, 16 k-points, bands at 1 k-point): 1.8 min on 32 vCPUs (AMD EPYC).", "Together these used 1.7 vCPU-hours."]}}